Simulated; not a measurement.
{"formula": "ScZrFe2Ge2C", "space_group": "Cm", "property": "altermagnetism and spin splitting", "method": {"name": "r²SCAN", "program": "dft", "known_error": "Its classing of a given order agreed with a second analysis for all 137 antiferromagnets in our tests, so it is as sure as the calculated order and structure."}, "notes": ["The remaining notes are on the crystal's structure and ground state.", "r²SCAN puts the magnetic metals Cr, Fe and Co too low in energy beside many of their compounds, so one that has been made can seem unstable, most of all where that element is among its competing phases.", "A non-collinear magnetic order, of which none was calculated, may be lower.", "r²SCAN can give a metal moments that are too large, or that the real one lacks, and can choose the wrong order."], "values": {"is_altermagnet": false, "largest_spin_moment_within_a_sphere_μB": 2.22}, "structure": {"cell": {"a": 10.312, "b": 3.621, "c": 6.66, "beta": 123.89}, "sites": [["Sc", "2a", 0, 0, 0], ["Zr", "2a", 0.121, 0, 0.5577], ["Fe", "2a", 0.3581, 0, 0.1983], ["Fe", "2a", 0.7638, 0, 0.3595], ["Ge", "2a", 0.4163, 0, 0.6215], ["Ge", "2a", 0.7047, 0, 0.9401], ["C", "2a", 0.5623, 0, 0.2845]], "relaxed_in": "r²SCAN", "starting_structure": "a calculated one from the Open Quantum Materials Database"}, "ground_state": {"method": "r²SCAN", "program": "dft", "energy_above_hull_meV_per_atom": 52, "magnetic_order": "antiferromagnetic"}, "notes_on_the_results": {"notes": ["In the calculated order, spins are parallel out to 3.62 Å, and opposed in all of the Fe1–Fe2 pairs at 3.69 Å and in all at 5.17 Å. An element's sites are numbered as they come in the structure. The real crystal's pattern can be another.", "It isn't an altermagnet, since a translation takes one spin's atoms to the other's, which makes the two spins' bands the same at every k-point. None of the orders that were searched is one."]}}